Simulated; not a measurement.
{"formula": "NaY3SiS7", "space_group": "P6_3", "property": "piezoelectric response", "method": {"name": "r²SCAN, from the Berry phases and stresses of strained cells, the Born charges and the vibrations at Γ, at 0 K", "program": "dft", "known_error": "In our tests of r²SCAN on three crystals like wurtzite, d₃₃ was 2 to 20% from the measured one, and a soft crystal's coefficients, or those whose electrons' and atoms' parts largely cancel, can be much further off."}, "notes": ["The coefficients are the independent ones of one domain, in Voigt's notation, with x along a and y in the plane of a and b. e is for a held strain, and d for a free crystal. Both change sign in the inverted crystal.", "The remaining notes are on the crystal's structure and ground state.", "The gap in r²SCAN is typically 20 to 30% too narrow, by our tests."], "structure": {"cell": {"a": 9.945, "c": 5.742}, "sites": [["Na", "2a", 0, 0, 0], ["Y", "6c", 0.1315, 0.3623, 0.2849], ["Si", "2b", "1/3", "2/3", 0.8727], ["S", "2b", "1/3", "2/3", 0.5055], ["S", "6c", 0.0971, 0.2612, 0.7472], ["S", "6c", 0.1087, 0.5853, 0.0223]], "relaxed_in": "r²SCAN", "starting_structure": "a measured one from the Crystallography Open Database"}, "values": {"largest_longitudinal_e_C_per_m2": 1.98, "largest_longitudinal_d_pC_per_N": 56.2, "largest_shear_d_pC_per_N": 60.8, "size_of_hydrostatic_d_pC_per_N": 13.3, "largest_longitudinal_g_mV_m_per_N": 196, "largest_thickness_coupling_k2_percent": 23.5, "largest_shear_thickness_coupling_k2_percent": 24.5, "largest_clamped_film_e31f_C_per_m2": 1.71, "largest_harvesting_figure_GPa": 13.4, "e_C_per_m2": {"e14": -0.12, "e15": -0.23, "e31": -0.27, "e33": 1.98}, "d_pC_per_N": {"d14": -2.6, "d15": -5.1, "d31": -21.4, "d33": 56.2}, "elastic_constants_GPa": {"C11": 120, "C12": 38.3, "C13": 55.6, "C33": 77.6, "C44": 45.6}}, "ground_state": {"method": "r²SCAN", "program": "dft", "energy_above_hull_meV_per_atom": 60, "magnetic_order": "none"}, "notes_on_the_results": {"notes": ["The longitudinal e is largest in size along c, at +1.98 C/m². Of that, +0.13 comes from the electrons with the atoms held, and +1.85 from the atoms' shifts, to which the vibration at 126 cm⁻¹ (58% S, 22% Na and 18% Y, by kinetic energy) gives +1.18.", "A plate's most nearly longitudinal thickness vibration has a coupling k² of up to 23.5%, with the plate's normal along c. Along it, the static permittivity with the cell held is 18.6, and the stiffness against stretching is 78 GPa. A shear thickness vibration's k² is up to 24.5%, with the normal along any direction 34° from c. Its motion is along (x, y, z) = (0.74, −0.02, −0.67) if the normal lies between x and z, with an e of 1.03 C/m² in size and a stiffness at zero field of 21.7 GPa. The static permittivity along that normal is 17.2.", "In a film that its substrate holds in the plane, the transverse coefficient e₃₁,f, which is the charge on its faces for a stretch in the plane, is up to 1.71 C/m² in size, with the film's normal along any direction 16° from c. With that normal, e₃₁,f is −1.71 C/m² for a stretch along (x, y, z) = (−0.02, 1.00, 0.01) if the normal lies between x and z, against −1.40 for one across that. Of the −1.71, −0.13 comes from the electrons with the atoms held, and −1.58 from the atoms' shifts. The harvesting figure e₃₁,f²/ε is up to 13.4 GPa, with the normal along any direction 11° from c, where e₃₁,f is 1.70 C/m² in size and the film's relative permittivity is 24.6.", "In size, the largest longitudinal d is 56.2 pC/N, along c. The largest voltage coefficient g of a plate with electrodes on its faces, which is d over the free crystal's permittivity, both along its normal, is 196 mV m/N, along c. The largest shear coefficient of any cut is 60.8 pC/N in size, with the field along any direction 35° from c, and the shear in a plane that contains the field. The hydrostatic coefficient, which is the polarisation that an equal pressure on all sides gives, is 13.3 pC/N in size. For a field along the polar axis, in whichever sense gives the larger result, the least of the three principal strain coefficients is −21.4 pC/N."]}, "run_times": {"this_property": ["r²SCAN DFPT Γ-point phonons, permittivity and Born charges with their ground state (24 atoms, 45 k-points, further k-points of its own for the field's response): 90 s on 16 vCPUs (AMD EPYC).", "r²SCAN single point with Berry-phase polarisation, 3 runs (24 atoms, 45 k-points): 28 to 50 s each on 4 vCPUs, summing to 2.1 min.", "r²SCAN single point with Berry-phase polarisation, 2 runs (24 atoms, 45 k-points): 18 to 22 s each on 16 vCPUs (AMD EPYC).", "Together these used 43 vCPU-minutes."]}}